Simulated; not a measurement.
{"formula": "La2WO6", "space_group": "Pmn2_1", "property": "point defect", "of": {"defect": "W on La's site", "site": ["La", "4b", 0.1598, 0.0059, 0.5065]}, "method": {"name": "HSE06 supercell at one k-point, with the atoms held where r²SCAN left them after a search in PBEsol, and corrected for its size, with a higher spin's energy counted from its closed shell's by a second code", "program": "VASP 6.6.1, with our DFT code for the band gap and the permittivities, our DFT code for the energy of a higher spin against its closed shell, and pydefect 0.10.1 for the correction", "known_error": "This sort of defect wasn't checked systematically, but donors' levels deeper than 0.1 eV were 0.3 eV from measured ones on average, and anion vacancies' 0.5 eV. None of those checks against measurement had a state whose energy was counted from its closed shell's by a second code, as one is here."}, "notes": ["Where W has a partly filled d or f shell, its levels are less sure, since its structures and spins are r²SCAN's, and a hybrid too can misplace such a shell.", "In such a compound of W, HSE06's gap may be too wide as well as too narrow, and the levels' depths err with it.", "The remaining notes are on the crystal's structure and ground state.", "A real form can lie above another if it is made at high pressure or temperature. DFT can also misrank two forms, as r²SCAN puts rutile above anatase, and hcp Co above bcc.", "In a wide-gap oxide of Ti, V, Nb, Ta, Mo or W, the gap in r²SCAN is typically 0 to 15% below the measured edge of absorption, by our tests."], "structure": {"cell": {"a": 16.578, "b": 8.89, "c": 5.529}, "sites": [["La", "2a", 0, 0.0371, 0], ["La", "2a", 0, 0.7106, 0.4158], ["La", "4b", 0.1598, 0.0059, 0.5065], ["La", "4b", 0.1811, 0.3411, 0.0371], ["W", "2a", 0, 0.2492, 0.5205], ["W", "4b", 0.1682, 0.7299, 0.989], ["O", "2a", 0, 0.0077, 0.5414], ["O", "2a", 0, 0.4482, 0.5373], ["O", "4b", 0.0794, 0.2117, 0.2743], ["O", "4b", 0.0837, 0.2139, 0.7565], ["O", "4b", 0.0957, 0.874, 0.17], ["O", "4b", 0.0996, 0.7709, 0.7283], ["O", "4b", 0.1108, 0.5828, 0.1494], ["O", "4b", 0.2296, 0.572, 0.8593], ["O", "4b", 0.2416, 0.798, 0.231], ["O", "4b", 0.2449, 0.8608, 0.7701]], "relaxed_in": "r²SCAN", "starting_structure": "a measured one from the Crystallography Open Database"}, "values": {"host_band_gap_eV": 4.34, "stable_charges": [3, 2, 1, 0], "further_charges_may_be_stable": true, "transition_levels": [{"charges": "+3/+2", "above_valence_band_eV": 3.15, "below_conduction_band_eV": 1.19}, {"charges": "+2/+1", "above_valence_band_eV": 3.41, "below_conduction_band_eV": 0.93}, {"charges": "+1/0", "above_valence_band_eV": null, "below_conduction_band_eV": null}]}, "ground_state": {"method": "r²SCAN", "program": "our DFT code", "energy_above_hull_meV_per_atom": 7, "magnetic_order": "none"}, "notes_on_the_results": {"notes": ["Charges from +3 to +1 were calculated, in a supercell of 108 atoms whose images lie 10.5 Å apart. There, at one mean-value k-point, away from Γ, VASP relaxed eleven defect structures with PBEsol, and then, with r²SCAN, the best at each charge that the defect held. A relaxation stops, often at its first step in the second functional, once it is predicted to gain under 4 meV more in the first or 8 meV in the second, and that gain is counted. One that runs out of steps may have up to 50 meV left. The size correction (after Kumagai and Oba) uses a static permittivity of 18 to 25 by axis. Of three sites it is on the one that is lowest at a charge of +3, by 0.09 and 1.99 eV in PBEsol. Its other charges were started only there, and on another site its levels may differ. Of the four sites that La has, only three were calculated.", "VASP then ran HSE06 on three of the defect's structures and on the perfect cell, with the atoms held. Those are the states that were stable in r²SCAN or might become so, and the hybrid hasn't tested any other charge. The valence-band top is the perfect cell's highest level, moved by r²SCAN's step from its k-point to the true top, and the gap of 4.3 eV is HSE06's by our DFT code. These values leave out spin–orbit coupling, which narrows the ground state's gap by 0.04 eV.", "As the Fermi level rises through the gap, the defect's charge goes from +3 to +2, then +1, then 0. (+3/+2) lies 3.15 eV above the valence-band top and 1.19 eV below the conduction-band bottom. (+2/+1) lies 3.41 eV above the valence-band top and 0.93 eV below the conduction-band bottom. (+1/0) isn't settled: at a charge of 0, a further electron may well be held like the one before it, but this method can't show by how much. It isn't known whether the defect can turn negative.", "At a charge of +3, it has 6 O at 1.78 to 2.18 Å, where La had 9 O at 2.37 to 2.75 Å (of which 3 O are now 3.18 to 3.34 Å away), and lies 0.4 Å off the site, and one O atom has moved 1.1 Å towards the defect's site. At a charge of +2, with one unpaired electron and 77% of the atoms' spin on one W, it has 6 O at 1.78 to 2.23 Å, where La had 9 O at 2.37 to 2.75 Å (of which 3 O are now 3.14 to 3.38 Å away), and lies 0.4 Å off the site, and one O atom has moved 1.0 Å towards the defect's site. At a charge of +1, with two unpaired electrons and 73% of the atoms' spin on two W, it has 6 O at 1.80 to 2.20 Å, where La had 9 O at 2.37 to 2.75 Å (of which 3 O are now 3.14 to 3.38 Å away), and lies 0.4 Å off the site, and one O atom has moved 1.0 Å towards the defect's site.", "Where a closed shell's last filled and first empty orbitals lay close in energy and were at least partly localised, our DFT code relaxed it in r²SCAN both without spin and as a triplet. For the charge of +1, where they lay 0.58 eV apart, the triplet was then relaxed in VASP too, and there it lies 0.06 eV lower than the closed shell, and so takes its place. So the spin at +1 is unsure in r²SCAN. Our DFT code then ran HSE06 on both spins, each held at its own structure in r²SCAN. The higher spin's energy is VASP's for the closed shell plus our DFT code's difference, and its atoms' spins are our DFT code's, by Hirshfeld's partition. In HSE06 the triplet at +1 is 0.41 eV lower than the closed shell, and takes its place. No state with opposed spins and no net moment was sought.", "Each charge's spin was chosen in PBEsol, unless a triplet was run as above, and at a k-point that splits degenerate levels, so a higher one may be the true one. Places off the site weren't searched at a charge of +3, and so small an ion may lie lower at one. Only the nearest neighbours are listed, so longer bonds may be left out.", "The remaining notes are on the crystal's structure and ground state.", "The crystal lies 7 meV per atom above another structure of this formula, one from the Materials Project in space group P2_12_12_1."]}, "run_times": {"this_property": ["Our DFT code, r²SCAN single point (54 atoms, 12 k-points): 43 s on 4 vCPUs (AMD EPYC).", "Our DFT code, HSE06 single point with band energies (54 atoms, 8 k-points, bands at 2 k-points): 6.3 min on 32 vCPUs (AMD EPYC).", "Our DFT code, r²SCAN single point with band energies (54 atoms, 30 k-points, bands at 4 k-points): 30 s on 16 vCPUs (AMD EPYC).", "Our DFT code, r²SCAN DFPT Γ-point phonons, permittivity and Born charges with their ground state (54 atoms, 12 k-points, further k-points of its own for the field's response): 8.0 min on 16 vCPUs (AMD EPYC).", "pydefect, finite-size charge corrections, 20 runs: 2 to 4 s each on 4 vCPUs, summing to 47 s.", "Our DFT code, r²SCAN relaxation of a supercell's atoms, to compare its spins (108 atoms, 1 k-point, 3 steps): 6.3 min on 4 vCPUs (Intel Xeon).", "Our DFT code, r²SCAN relaxation of a supercell's atoms, to compare its spins (108 atoms, 1 k-point, spin-polarised, 5 steps): 8.8 min on 16 vCPUs (Intel Xeon).", "Our DFT code, HSE06 single point of a supercell, to compare its spins, 2 runs (108 atoms, 1 k-point): 6.0 min and 13 min (spin-polarised) on 4 vCPUs (Intel Xeon).", "Its runs, timed or not, include those on the perfect crystal, and the semilocal search for the defect's structures."]}}